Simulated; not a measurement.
{"subject": "A step of wet etching: the B–N bond of B(NH₂)₂–NHB(NH₂)₂, attacked in water by HF with H₃O⁺, with 3 further water molecules", "context": "The cluster is a free molecule that stands for one site of boron nitride, with no lattice to hold it. The etchant is met in acidified HF. Clusters and etchants are crossed systematically, so this needn't be a workable etch, and one step's rate isn't a film's etch rate.", "cluster_smiles": "NB(N)[NH:2][B:1](N)N", "etchant_smiles": "[FH:3].[OH3+]", "numbered_atoms": "1 is the centre, 2 leaves it, and 3 or an atom like it attacks. Protons on N, O, S and halogens are free to move, so the names are of the starting forms.", "total_charge": 1, "method": {"search": "A learned potential (OrbMol-v2), with a correction for the solvent that we fitted to DFT, searched at random for the complexes, intermediates and saddles, with protons passing directly or by way of the other molecules. It kept only paths on which the named etchant breaks the named bond, though a water may bind the centre too, and which leave the cluster's other bonds whole. So an attack by another of the molecules, on another bond or on a capping group may be faster. Most of that search ran on a quicker network that we taught to copy the potential, which then refined the lowest. All structures are closed shells, so no path by way of radicals, or of the solid's own electrons and holes, was searched.", "structures_and_vibrations": "B3LYP-D4 in PySCF, in a C-PCM continuum of water with SMD's radii (but at least 2 Å for metals), then converged the lowest candidates, followed each saddle downhill to both its ends by relaxations in short steps, and gave the vibrations, by differences of its forces. Its basis is def2-SVP on H to F, and def2-TZVP on heavier atoms without the main groups' f functions, with diffuse functions on N, chalcogens and halogens. Every structure, vibration and energy here is from DFT or beyond. ", "energies": "Final energies are single points by PySCF, in the def2-TZVPD basis with density fitting, in SMD's continuum of water at 25 °C, with SMD18's radii for Br and I and at least 2 Å for each metal. Elements past Kr have def2's scalar-relativistic core potentials, and there is no other relativity, no spin–orbit coupling and no counterpoise correction. The second continuum is C-PCM, with 1.2 times the van der Waals radii (1.32 Å for H, and at least 2.4 Å for metals) and no surface tensions. The values in a vacuum are on the same structures. There most ions with two or more negative charges don't bind their last electrons, which only the basis holds in. CCSD(T) is a composite estimate of its basis limit in a vacuum, with ωB97M-V's solvation energy added: Hartree–Fock in quadruple zeta, MP2's correlation extrapolated from triple and quadruple zeta (both by PySCF), and Psi4's DLPNO-CCSD(T) less its local MP2 in triple zeta, with its normal cut-offs, but for a tight one on pairs and looser ones on triples. The bases are jun-cc-pV(n+d)Z for H, B to F and Al to Cl, cc-pwCVnZ for the d block, and aug-cc-pwCVnZ less its highest diffuse shell for the heavier p block, with core potentials from Cu on. The d block's outer cores and the heavier p block's d shells are correlated, and other cores are frozen. On 14 small reactions of ours, the local approximation was 0.014 eV (0.6% of their mean size) from canonical CCSD(T) on average, and at most 0.04 eV (3%), and bound every complex a little too weakly.", "charges_and_bond_orders": "Charges, Wiberg's bond orders (both in intrinsic atomic orbitals) and frontier levels are ωB97M-V's in SMD. Atoms are numbered by their lines in that point's own structure, and angles are in degrees.", "free_energies": "A free energy adds to each method's energy the zero-point and thermal terms of a rigid rotor and harmonic oscillator, with Grimme's free-rotor entropy for soft modes, at 1 mol/L. Each state is the lowest arrangement that was found for it, with no symmetry number or entropy of conformers, so values are for one bond. Changes of conformer and of hydrogen bonds, the moves of protons away from an intermediate's centre or within the reactants' and products' complexes, and a metal's uptake of water are all taken to be fast.", "barriers_and_rates": "The barrier is the largest rise in free energy along the path, from the separate reactants, their complex, or any intermediate that is reached before that rise's top. B3LYP-D4, with estimated thermal terms, judges which minima off the path are so reached. But where such a minimum seemed deep enough to raise the barrier, and its way in lay within about 30 kJ/mol of that top, ωB97M-V at 25 °C settles it for all methods. Every method's barrier is along the path that is lowest by ωB97M-V, which needn't be its own lowest. Rates are Eyring's, with no tunnelling or recrossing. The continuum is that of pure water at 25 °C at every temperature, which is a rough stand-in for a hot or concentrated bath, and its own entropy is counted in the energy. Bringing molecules together costs a gas's entropy here, so a barrier from the separate reactants probably grows too fast with temperature, by roughly 15 kJ/mol in 100 K, and these rates give no reliable activation energy."}, "known_errors": "These calculations missed their check against measurements, in every method. On 31 measured rates of molecules in water, ωB97M-V's barriers are 13 kJ/mol (17%) off on average, which is over a hundredfold in rate. It orders 49 of 53 clearly different pairs of molecules' rates rightly, but its differences are about as far off as the measured ones are large. Against 19 etch rates of Si, Ge and their compounds, each taken as one site's barrier, it's 27 kJ/mol (30%) off, and orders only 16 of 21 clear pairs rightly, so it doesn't predict selectivities. Its 22 activation energies are 30 kJ/mol (51%) too low on average. No molecule tested an oxidation, fluoride's attack on Si, or any bond of Si or Ge but Si–O, and nothing tested HfO₂, ZrO₂, a low-k film or any III–V compound but AlN. In our own tests, three new searches in place of the one, with an earlier and less thorough way of following them up, moved 102 barriers by 4 kJ/mol (6%) on average, 13 of them by over 10, and by at most 26. Converging and vibrating the structures again in a triple-zeta basis on every atom moved 21 smaller cases' barriers by 1.2 kJ/mol (1.4%) on average, and by at most 4. The forces leave out the grid's response. Adding it, on a finer grid, moved 34 structures' free energies by 0.3 kJ/mol on average (0.4% of a typical barrier), and by at most 3.", "separate_reactants": {"about": "The zero of every level is the cluster alone at 1 mol/L, and the etchant together with its waters at 1 mol/L, each in the continuum. That leaves out the coming together of HF and H₃O⁺ from a dilute bath, whose free energy is +21 kJ/mol by ωB97M-V at 1 mol/L, from three waters round each.", "cluster": {"centre": "B5", "centre's_charge": 0.74, "centre's_neighbours": [{"atoms": "B5–N4", "group": "NH(B), which leaves", "length_ang": 1.448, "bond_order": 0.99, "charge": -0.86, "hydrogen_bonds_accepted": 0}, {"atoms": "B5–N6", "group": "NH₂", "length_ang": 1.434, "bond_order": 1.1, "charge": -0.85, "hydrogen_bonds_accepted": 0, "angle_from_the_leaving_atom": 119}, {"atoms": "B5–N7", "group": "NH₂", "length_ang": 1.436, "bond_order": 1.08, "charge": -0.86, "hydrogen_bonds_accepted": 0, "angle_from_the_leaving_atom": 122}], "highest_filled_eV": -8.926, "lowest_empty_eV": 0.605}, "etchant_with_its_waters": {"molecules": "HF + H₃O⁺ + 3 H₂O", "highest_filled_eV": -12.274, "imaginary_modes_counted_as_real_per_cm": ["30i"]}}, "mechanism": "associative: the centre takes a new group, and the bond breaks afterwards", "lowest_path_found": [{"point": "the reactants' complex", "molecules": "B₂H₁₁N₅²⁺ + F⁻ + 4 H₂O", "free_energy_at_25_C_kJ_per_mol": {"ωB97M-V": -43.8, "PBE0-D3(BJ)": -46.6, "r²SCAN-D4": -45.0, "LC-ωPBE-D3(BJ)": -44.4, "ωB97M-V in C-PCM": -44.5}, "energy_without_thermal_terms_by_ωB97M-V_kJ_per_mol": -119.3, "centre": "B5", "centre's_charge": 0.8, "centre's_neighbours": [{"atoms": "B5–N4", "group": "NH(B), which leaves", "length_ang": 1.431, "bond_order": 1.04, "charge": -0.83, "hydrogen_bonds_accepted": 0}, {"atoms": "B5–N6", "group": "NH₂", "length_ang": 1.397, "bond_order": 1.25, "charge": -0.8, "hydrogen_bonds_accepted": 0, "angle_from_the_leaving_atom": 123}, {"atoms": "B5–N7", "group": "NH₃", "length_ang": 1.527, "bond_order": 0.78, "charge": -0.68, "hydrogen_bonds_accepted": 0, "angle_from_the_leaving_atom": 120}]}, {"point": "saddle 1", "what": "Between the two ends of its descents, B5–F8 forms.", "unstable_mode_per_cm": "223i", "that_mode_mostly_changes": ["B5–F8"], "free_energy_at_25_C_kJ_per_mol": {"ωB97M-V": -21.8, "PBE0-D3(BJ)": -15.1, "r²SCAN-D4": -20.1, "LC-ωPBE-D3(BJ)": -19.8, "ωB97M-V in C-PCM": -15.1}, "energy_without_thermal_terms_by_ωB97M-V_kJ_per_mol": -99.2, "centre": "B5", "centre's_charge": 0.78, "centre's_neighbours": [{"atoms": "B5–N4", "group": "NH(B), which leaves", "length_ang": 1.456, "bond_order": 0.96, "charge": -0.82, "hydrogen_bonds_accepted": 0}, {"atoms": "B5–N6", "group": "NH₂", "length_ang": 1.424, "bond_order": 1.14, "charge": -0.83, "hydrogen_bonds_accepted": 0, "angle_from_the_leaving_atom": 125}, {"atoms": "B5–N7", "group": "NH₃", "length_ang": 1.556, "bond_order": 0.74, "charge": -0.65, "hydrogen_bonds_accepted": 0, "angle_from_the_leaving_atom": 114}, {"atoms": "B5–F8", "group": "F", "length_ang": 1.98, "bond_order": 0.25, "charge": -0.59, "hydrogen_bonds_accepted": 3, "angle_from_the_leaving_atom": 101}]}, {"point": "intermediate 1", "what": "an adduct", "molecules": "B₂H₁₁N₅F⁺ + 4 H₂O", "free_energy_at_25_C_kJ_per_mol": {"ωB97M-V": -72.2, "PBE0-D3(BJ)": -70.8, "r²SCAN-D4": -71.3, "LC-ωPBE-D3(BJ)": -71.8, "ωB97M-V in C-PCM": -81.1}, "energy_without_thermal_terms_by_ωB97M-V_kJ_per_mol": -159.0, "centre": "B5", "centre's_charge": 0.86, "centre's_neighbours": [{"atoms": "B5–N4", "group": "NH(B), which leaves", "length_ang": 1.508, "bond_order": 0.82, "charge": -0.86, "hydrogen_bonds_accepted": 0}, {"atoms": "B5–N6", "group": "NH₃", "length_ang": 1.619, "bond_order": 0.63, "charge": -0.67, "hydrogen_bonds_accepted": 0, "angle_from_the_leaving_atom": 110}, {"atoms": "B5–N7", "group": "NH₂", "length_ang": 1.513, "bond_order": 0.88, "charge": -0.84, "hydrogen_bonds_accepted": 1, "angle_from_the_leaving_atom": 112}, {"atoms": "B5–F8", "group": "F", "length_ang": 1.452, "bond_order": 0.69, "charge": -0.52, "hydrogen_bonds_accepted": 0, "angle_from_the_leaving_atom": 110}]}, {"point": "saddle 2", "what": "Between the two ends of its descents, H31 moves from O12 to N7.", "unstable_mode_per_cm": "926i", "that_mode_mostly_changes": ["O12–H31", "N7–H31"], "free_energy_at_25_C_kJ_per_mol": {"ωB97M-V": -63.3, "PBE0-D3(BJ)": -68.9, "r²SCAN-D4": -73.0, "LC-ωPBE-D3(BJ)": -68.0, "ωB97M-V in C-PCM": -71.2}, "energy_without_thermal_terms_by_ωB97M-V_kJ_per_mol": -142.6, "centre": "B5", "centre's_charge": 0.88, "centre's_neighbours": [{"atoms": "B5–N4", "group": "NH(B), which leaves", "length_ang": 1.501, "bond_order": 0.83, "charge": -0.86, "hydrogen_bonds_accepted": 0}, {"atoms": "B5–N6", "group": "NH₃", "length_ang": 1.608, "bond_order": 0.65, "charge": -0.67, "hydrogen_bonds_accepted": 0, "angle_from_the_leaving_atom": 110}, {"atoms": "B5–N7", "group": "NH₃", "length_ang": 1.542, "bond_order": 0.78, "charge": -0.75, "hydrogen_bonds_accepted": 0, "angle_from_the_leaving_atom": 111}, {"atoms": "B5–F8", "group": "F", "length_ang": 1.433, "bond_order": 0.73, "charge": -0.5, "hydrogen_bonds_accepted": 0, "angle_from_the_leaving_atom": 112}], "other_changing_bonds": [{"atoms": "N7–H31", "length_ang": 1.253, "bond_order": 0.47}, {"atoms": "O12–H31", "length_ang": 1.261, "bond_order": 0.39}]}, {"point": "intermediate 2", "what": "an adduct", "molecules": "B₂H₁₁N₅F⁺ + 4 H₂O", "free_energy_at_25_C_kJ_per_mol": {"ωB97M-V": -106.0, "PBE0-D3(BJ)": -104.5, "r²SCAN-D4": -103.2, "LC-ωPBE-D3(BJ)": -105.9, "ωB97M-V in C-PCM": -115.6}, "energy_without_thermal_terms_by_ωB97M-V_kJ_per_mol": -195.5, "centre": "B5", "centre's_charge": 0.88, "centre's_neighbours": [{"atoms": "B5–N4", "group": "NH(B), which leaves", "length_ang": 1.483, "bond_order": 0.89, "charge": -0.87, "hydrogen_bonds_accepted": 0}, {"atoms": "B5–N6", "group": "NH₃", "length_ang": 1.6, "bond_order": 0.65, "charge": -0.68, "hydrogen_bonds_accepted": 0, "angle_from_the_leaving_atom": 113}, {"atoms": "B5–N7", "group": "NH₃", "length_ang": 1.587, "bond_order": 0.69, "charge": -0.66, "hydrogen_bonds_accepted": 0, "angle_from_the_leaving_atom": 110}, {"atoms": "B5–F8", "group": "F", "length_ang": 1.42, "bond_order": 0.74, "charge": -0.49, "hydrogen_bonds_accepted": 0, "angle_from_the_leaving_atom": 114}]}, {"point": "saddle 3", "what": "Between the two ends of its descents, H22 moves from O9 to N4.", "unstable_mode_per_cm": "666i", "that_mode_mostly_changes": ["O9–H22", "N4–H22"], "free_energy_at_25_C_kJ_per_mol": {"ωB97M-V": -57.2, "PBE0-D3(BJ)": -63.9, "r²SCAN-D4": -66.1, "LC-ωPBE-D3(BJ)": -65.0, "ωB97M-V in C-PCM": -61.1}, "energy_without_thermal_terms_by_ωB97M-V_kJ_per_mol": -134.6, "note": "By ωB97M-V, with the thermal terms, it lies under a neighbouring minimum, and so is no barrier from that side.", "centre": "B5", "centre's_charge": 0.91, "centre's_neighbours": [{"atoms": "B5–N4", "group": "NH₂(B), which leaves", "length_ang": 1.54, "bond_order": 0.77, "charge": -0.78, "hydrogen_bonds_accepted": 0}, {"atoms": "B5–N6", "group": "NH₃", "length_ang": 1.576, "bond_order": 0.7, "charge": -0.67, "hydrogen_bonds_accepted": 0, "angle_from_the_leaving_atom": 111}, {"atoms": "B5–N7", "group": "NH₃", "length_ang": 1.58, "bond_order": 0.71, "charge": -0.67, "hydrogen_bonds_accepted": 0, "angle_from_the_leaving_atom": 111}, {"atoms": "B5–F8", "group": "F", "length_ang": 1.408, "bond_order": 0.77, "charge": -0.48, "hydrogen_bonds_accepted": 0, "angle_from_the_leaving_atom": 111}], "other_changing_bonds": [{"atoms": "N4–H22", "length_ang": 1.205, "bond_order": 0.5}, {"atoms": "O9–H22", "length_ang": 1.329, "bond_order": 0.34}]}, {"point": "intermediate 3", "what": "an adduct", "molecules": "B₂H₁₂N₅F²⁺ + OH⁻ + 3 H₂O", "free_energy_at_25_C_kJ_per_mol": {"ωB97M-V": -54.3, "PBE0-D3(BJ)": -61.0, "r²SCAN-D4": -63.0, "LC-ωPBE-D3(BJ)": -61.9, "ωB97M-V in C-PCM": -58.0}, "energy_without_thermal_terms_by_ωB97M-V_kJ_per_mol": -139.3, "centre": "B5", "centre's_charge": 0.92, "centre's_neighbours": [{"atoms": "B5–N4", "group": "NH₂(B), which leaves", "length_ang": 1.572, "bond_order": 0.71, "charge": -0.72, "hydrogen_bonds_accepted": 0}, {"atoms": "B5–N6", "group": "NH₃", "length_ang": 1.551, "bond_order": 0.74, "charge": -0.7, "hydrogen_bonds_accepted": 0, "angle_from_the_leaving_atom": 110}, {"atoms": "B5–N7", "group": "NH₃", "length_ang": 1.569, "bond_order": 0.72, "charge": -0.67, "hydrogen_bonds_accepted": 0, "angle_from_the_leaving_atom": 110}, {"atoms": "B5–F8", "group": "F", "length_ang": 1.402, "bond_order": 0.78, "charge": -0.47, "hydrogen_bonds_accepted": 0, "angle_from_the_leaving_atom": 109}]}, {"point": "saddle 4", "what": "Between the two ends of its descents, H29 moves from N6 to O11.", "unstable_mode_per_cm": "726i", "that_mode_mostly_changes": ["O11–H29", "N6–H29"], "free_energy_at_25_C_kJ_per_mol": {"ωB97M-V": -60.1, "PBE0-D3(BJ)": -66.0, "r²SCAN-D4": -67.9, "LC-ωPBE-D3(BJ)": -67.8, "ωB97M-V in C-PCM": -64.0}, "energy_without_thermal_terms_by_ωB97M-V_kJ_per_mol": -136.3, "note": "By ωB97M-V, with the thermal terms, it lies under a neighbouring minimum, and so is no barrier from that side.", "centre": "B5", "centre's_charge": 0.9, "centre's_neighbours": [{"atoms": "B5–N4", "group": "NH₂(B), which leaves", "length_ang": 1.581, "bond_order": 0.69, "charge": -0.71, "hydrogen_bonds_accepted": 0}, {"atoms": "B5–N6", "group": "NH₃", "length_ang": 1.536, "bond_order": 0.78, "charge": -0.74, "hydrogen_bonds_accepted": 0, "angle_from_the_leaving_atom": 110}, {"atoms": "B5–N7", "group": "NH₃", "length_ang": 1.581, "bond_order": 0.71, "charge": -0.67, "hydrogen_bonds_accepted": 0, "angle_from_the_leaving_atom": 109}, {"atoms": "B5–F8", "group": "F", "length_ang": 1.408, "bond_order": 0.77, "charge": -0.48, "hydrogen_bonds_accepted": 0, "angle_from_the_leaving_atom": 108}], "other_changing_bonds": [{"atoms": "N6–H29", "length_ang": 1.214, "bond_order": 0.5}, {"atoms": "O11–H29", "length_ang": 1.31, "bond_order": 0.35}]}, {"point": "intermediate 4", "what": "an adduct", "molecules": "B₂H₁₁N₅F⁺ + 4 H₂O", "free_energy_at_25_C_kJ_per_mol": {"ωB97M-V": -81.9, "PBE0-D3(BJ)": -80.5, "r²SCAN-D4": -79.6, "LC-ωPBE-D3(BJ)": -83.7, "ωB97M-V in C-PCM": -89.2}, "energy_without_thermal_terms_by_ωB97M-V_kJ_per_mol": -166.7, "centre": "B5", "centre's_charge": 0.88, "centre's_neighbours": [{"atoms": "B5–N4", "group": "NH₂(B), which leaves", "length_ang": 1.592, "bond_order": 0.67, "charge": -0.71, "hydrogen_bonds_accepted": 0}, {"atoms": "B5–N6", "group": "NH₂", "length_ang": 1.499, "bond_order": 0.9, "charge": -0.85, "hydrogen_bonds_accepted": 1, "angle_from_the_leaving_atom": 111}, {"atoms": "B5–N7", "group": "NH₃", "length_ang": 1.583, "bond_order": 0.69, "charge": -0.67, "hydrogen_bonds_accepted": 0, "angle_from_the_leaving_atom": 108}, {"atoms": "B5–F8", "group": "F", "length_ang": 1.428, "bond_order": 0.73, "charge": -0.5, "hydrogen_bonds_accepted": 0, "angle_from_the_leaving_atom": 106}]}, {"point": "saddle 5", "what": "Between the two ends of its descents, B5–N4 breaks.", "unstable_mode_per_cm": "102i", "that_mode_mostly_changes": ["N4–B5"], "free_energy_at_25_C_kJ_per_mol": {"ωB97M-V": -30.8, "PBE0-D3(BJ)": -24.6, "r²SCAN-D4": -27.5, "LC-ωPBE-D3(BJ)": -22.9, "ωB97M-V in C-PCM": -38.2}, "energy_without_thermal_terms_by_ωB97M-V_kJ_per_mol": -104.1, "centre": "B5", "centre's_charge": 0.95, "centre's_neighbours": [{"atoms": "B5–N4", "group": "NH₂(B), which leaves", "length_ang": 2.459, "bond_order": 0.13, "charge": -0.81, "hydrogen_bonds_accepted": 0}, {"atoms": "B5–N6", "group": "NH₃", "length_ang": 1.522, "bond_order": 0.76, "charge": -0.69, "hydrogen_bonds_accepted": 0, "angle_from_the_leaving_atom": 92}, {"atoms": "B5–N7", "group": "NH₂", "length_ang": 1.391, "bond_order": 1.21, "charge": -0.84, "hydrogen_bonds_accepted": 0, "angle_from_the_leaving_atom": 102}, {"atoms": "B5–F8", "group": "F", "length_ang": 1.355, "bond_order": 0.85, "charge": -0.43, "hydrogen_bonds_accepted": 0, "angle_from_the_leaving_atom": 93}]}, {"point": "the products' complex", "molecules": "BH₇N₂OF⁺ + BH₆N₃ + 3 H₂O", "free_energy_at_25_C_kJ_per_mol": {"ωB97M-V": -137.4, "PBE0-D3(BJ)": -137.5, "r²SCAN-D4": -137.6, "LC-ωPBE-D3(BJ)": -138.4, "ωB97M-V in C-PCM": -147.1}, "energy_without_thermal_terms_by_ωB97M-V_kJ_per_mol": -228.7, "centre": "B5", "centre's_charge": 0.94, "centre's_neighbours": [{"atoms": "B5–N4", "group": "NH₂(B), which leaves", "length_ang": 3.722, "bond_order": 0, "charge": -0.84, "hydrogen_bonds_accepted": 1}, {"atoms": "B5–N6", "group": "NH₃", "length_ang": 1.583, "bond_order": 0.68, "charge": -0.68, "hydrogen_bonds_accepted": 0}, {"atoms": "B5–N7", "group": "NH₃", "length_ang": 1.584, "bond_order": 0.66, "charge": -0.68, "hydrogen_bonds_accepted": 0}, {"atoms": "B5–F8", "group": "F", "length_ang": 1.421, "bond_order": 0.73, "charge": -0.51, "hydrogen_bonds_accepted": 0}, {"atoms": "B5–O11", "group": "OH", "length_ang": 1.417, "bond_order": 0.91, "charge": -0.76, "hydrogen_bonds_accepted": 1}]}], "net_reaction": {"about": "That bond's reaction with the neutral reagent, between separate molecules in the continuum with no explicit water, each at 1 mol/L but for water, which is pure. Against eight measured equilibria, ωB97M-V's net reactions are 28 kJ/mol (109%) too favourable for the four in which HF replaces a borate's OH, and 6 (47%) off on average for the rest. Against the NBS tables (Wagman et al., J. Phys. Chem. Ref. Data 11, Suppl. 2, 1982), ωB97M-V in SMD hydrates a lone HF 14 kJ/mol (43%) too weakly, and a water 4 kJ/mol (16%) too strongly, which by itself makes the side with HF too high.", "smiles": "F + NB(N)NB(N)N >> NB(N)F + NB(N)N", "free_energy_at_25_C_kJ_per_mol": {"ωB97M-V": -70.4, "PBE0-D3(BJ)": -67.3, "r²SCAN-D4": -73.5, "LC-ωPBE-D3(BJ)": -69.7, "CCSD(T)": -65.5, "ωB97M-V in C-PCM": -73.0}, "energy_without_thermal_terms_by_ωB97M-V_kJ_per_mol": -53.1}, "starts_in_the_search": 9254, "series": ["B–NHB(NH₂)₂, with NH₂ or OH on the centre, in which what changes is the number of OH groups on the centre", "B(NH₂)₂–NHB(NH₂)₂ with each etchant"], "structures_ang": {"the separate cluster": ["N 0.406 -1.897 -0.592", "B -0.606 -0.896 -0.780", "N -1.677 -1.149 -1.700", "N -0.574 0.367 -0.072", "B 0.423 1.013 0.757", "N 0.056 2.185 1.498", "N 1.764 0.510 0.863", "H 0.322 -2.810 -1.028", "H 1.022 -1.903 0.212", "H -2.373 -0.453 -1.943", "H -1.787 -2.027 -2.196", "H -1.427 0.912 -0.179", "H -0.893 2.539 1.538", "H 0.712 2.712 2.063", "H 2.472 1.025 1.376", "H 2.160 -0.128 0.183"], "the reactants' complex": ["N 3.208 1.230 -0.757", "B 2.038 0.514 -0.492", "N 0.715 1.259 -0.655", "N 2.039 -0.858 -0.086", "B 1.069 -1.848 0.270", "N 1.412 -3.144 0.663", "N -0.417 -1.503 0.228", "F -0.791 0.817 1.511", "O -3.503 0.800 -1.811", "O -1.065 -0.267 -2.241", "O -3.304 1.153 0.880", "O 1.158 0.512 3.278", "H 3.212 2.204 -1.045", "H 4.134 0.821 -0.677", "H 0.850 2.240 -0.917", "H 0.118 0.817 -1.391", "H 2.990 -1.228 -0.024", "H 2.374 -3.464 0.726", "H 0.727 -3.850 0.914", "H -0.643 -0.674 0.840", "H -0.721 -1.229 -0.735", "H -1.010 -2.285 0.525", "H -3.457 0.987 -0.837", "H 0.135 1.235 0.228", "H -3.627 1.666 -2.230", "H -0.966 -0.613 -3.140", "H -1.979 0.123 -2.181", "H -2.351 1.071 1.154", "H -3.593 2.018 1.209", "H 0.398 0.652 2.661", "H 0.849 0.844 4.133"], "saddle 1": ["N 1.464 -1.781 1.639", "B 0.716 -2.290 0.395", "N 0.367 -3.647 0.396", "N 0.397 -1.382 -0.644", "B 0.546 0.054 -0.832", "N 1.648 0.823 -0.362", "N -0.056 0.574 -2.170", "F -1.012 0.744 0.176", "O -2.842 -1.182 0.428", "O -0.051 3.429 -2.262", "O -1.146 3.367 0.237", "O -0.013 0.378 2.591", "H 1.563 -2.505 2.360", "H 2.417 -1.465 1.416", "H 0.603 -4.287 1.147", "H -2.339 -2.005 0.515", "H -0.182 -1.819 -1.360", "H 1.647 1.830 -0.495", "H 2.207 0.556 0.439", "H -0.032 1.618 -2.235", "H 0.475 0.212 -2.971", "H -1.030 0.280 -2.294", "H -2.153 -0.484 0.322", "H -0.136 -4.083 -0.372", "H 0.954 -0.966 2.077", "H 0.838 3.813 -2.210", "H -0.436 3.539 -1.356", "H -1.160 2.374 0.252", "H -2.076 3.638 0.274", "H -0.731 0.105 3.182", "H -0.447 0.562 1.719"], "intermediate 1": ["N 2.484 0.082 1.253", "B 1.055 0.412 1.747", "N 0.816 0.254 3.123", "N 0.132 0.812 0.769", "B -1.364 0.944 0.904", "N -2.028 -0.524 1.060", "N -1.987 1.599 -0.310", "F -1.705 1.593 2.158", "O 1.415 0.408 -2.602", "O 1.946 -1.640 -0.914", "O -0.866 -2.165 -1.096", "O -1.294 0.189 -2.493", "H 2.939 0.911 0.849", "H 3.105 -0.274 1.987", "H 1.522 -0.050 3.784", "H -0.080 0.479 3.542", "H 0.473 0.839 -0.188", "H -1.772 -0.947 1.958", "H -3.052 -0.507 1.021", "H -3.000 1.701 -0.226", "H -1.612 2.539 -0.453", "H 1.840 -0.938 -1.610", "H 1.734 0.369 -3.516", "H 0.426 0.369 -2.664", "H -1.064 -1.421 -1.710", "H 2.432 -0.631 0.486", "H 2.584 -2.276 -1.272", "H 0.104 -2.107 -0.969", "H -1.687 -1.165 0.318", "H -1.881 0.391 -3.237", "H -1.614 0.755 -1.700"], "saddle 2": ["N 2.497 0.057 1.270", "B 1.067 0.404 1.743", "N 0.814 0.289 3.120", "N 0.156 0.780 0.742", "B -1.335 0.910 0.862", "N -2.006 -0.540 1.044", "N -1.943 1.535 -0.411", "F -1.717 1.638 2.035", "O 1.342 0.431 -2.545", "O 1.947 -1.633 -0.919", "O -0.904 -2.127 -1.124", "O -1.271 0.185 -2.420", "H 2.973 0.882 0.883", "H 3.100 -0.318 2.011", "H 1.512 -0.007 3.794", "H -0.085 0.521 3.529", "H 0.515 0.781 -0.209", "H -1.735 -0.948 1.945", "H -3.031 -0.520 1.024", "H -2.962 1.615 -0.350", "H -1.587 2.487 -0.541", "H 1.809 -0.916 -1.597", "H 1.654 0.422 -3.462", "H 0.337 0.367 -2.596", "H -1.079 -1.333 -1.703", "H 2.446 -0.647 0.493", "H 2.591 -2.244 -1.308", "H 0.065 -2.107 -0.990", "H -1.676 -1.195 0.304", "H -1.841 0.345 -3.185", "H -1.652 0.885 -1.442"], "intermediate 2": ["N -0.500 -2.642 -0.641", "B -0.192 -1.796 0.489", "N 0.916 -2.162 1.353", "N -0.876 -0.551 0.654", "B -0.451 0.646 1.419", "N 0.704 1.471 0.679", "N -1.670 1.649 1.577", "F 0.054 0.356 2.714", "O 1.239 -0.934 -2.287", "O -2.484 2.116 -1.125", "O 2.784 -0.518 0.038", "O -0.024 1.482 -2.169", "H -1.380 -2.517 -1.135", "H -0.208 -3.617 -0.641", "H 1.213 -3.135 1.367", "H 0.945 -1.756 2.284", "H 3.714 -0.679 0.258", "H 1.553 0.885 0.590", "H 0.437 1.713 -0.291", "H -2.421 1.210 2.120", "H -1.417 2.519 2.060", "H -1.580 -0.368 -0.058", "H 0.641 -1.587 -1.851", "H 0.408 0.593 -2.278", "H 1.925 -0.775 -1.602", "H -1.653 1.827 -1.572", "H -3.162 1.492 -1.426", "H 2.257 -1.189 0.553", "H 0.974 2.332 1.166", "H 0.320 2.035 -2.886", "H -2.065 1.899 0.643"], "saddle 3": ["N 2.144 0.449 2.880", "B 1.716 -0.035 1.625", "N 2.366 -1.080 0.928", "N 0.496 0.583 0.982", "B -0.836 -0.186 1.060", "N -0.667 -1.651 0.506", "N -1.946 0.541 0.202", "F -1.300 -0.278 2.387", "O 0.951 1.171 -1.439", "O -2.374 -0.721 -2.347", "O 0.293 -1.233 -2.141", "O -0.911 3.000 -0.974", "H 1.640 1.158 3.401", "H 2.975 0.105 3.351", "H 3.202 -1.531 1.284", "H 2.159 -1.315 -0.037", "H 0.326 1.499 1.410", "H -0.029 -2.199 1.095", "H -1.563 -2.151 0.491", "H -2.829 0.583 0.724", "H -1.689 1.515 -0.059", "H 0.758 0.848 -0.164", "H 1.873 1.448 -1.544", "H -0.165 2.398 -1.270", "H 0.648 -0.297 -1.961", "H -1.431 -1.008 -2.421", "H -2.887 -1.543 -2.306", "H 0.928 -1.679 -2.719", "H -0.281 -1.663 -0.464", "H -1.411 3.205 -1.778", "H -2.156 0.064 -0.703"], "intermediate 3": ["N 1.955 0.346 3.088", "B 1.666 -0.047 1.771", "N 2.472 -0.879 0.973", "N 0.350 0.444 1.150", "B -0.858 -0.558 1.248", "N -0.563 -1.845 0.435", "N -2.153 0.119 0.675", "F -1.085 -0.867 2.597", "O 1.032 1.053 -1.556", "O -2.221 0.262 -2.111", "O -0.039 -1.206 -2.034", "O -0.886 2.747 -2.463", "H 1.328 0.910 3.651", "H 2.804 0.066 3.569", "H 3.359 -1.250 1.301", "H 2.292 -1.058 -0.009", "H 0.068 1.316 1.612", "H 0.223 -2.366 0.838", "H -1.369 -2.481 0.455", "H -2.978 -0.444 0.914", "H -2.309 1.047 1.088", "H 0.542 0.708 0.153", "H 1.988 1.084 -1.703", "H -0.086 2.225 -2.199", "H 0.714 0.119 -1.844", "H -1.880 1.156 -2.327", "H -1.420 -0.340 -2.208", "H 0.259 -1.864 -2.677", "H -0.320 -1.646 -0.632", "H -0.721 3.018 -3.378", "H -2.163 0.232 -0.377"], "saddle 4": ["N 1.986 0.307 3.022", "B 1.752 -0.005 1.672", "N 2.543 -0.863 0.886", "N 0.526 0.617 0.999", "B -0.811 -0.223 1.063", "N -0.583 -1.622 0.471", "N -1.931 0.520 0.230", "F -1.228 -0.274 2.407", "O 0.946 1.084 -1.828", "O -2.358 -0.625 -2.385", "O 0.121 -1.374 -1.935", "O -0.875 2.960 -0.950", "H 1.381 0.912 3.566", "H 2.772 -0.068 3.544", "H 3.368 -1.330 1.247", "H 2.365 -1.041 -0.097", "H 0.331 1.530 1.428", "H 0.099 -2.160 1.014", "H -1.451 -2.167 0.480", "H -2.805 0.555 0.765", "H -1.679 1.496 -0.022", "H 0.755 0.825 0.002", "H 1.862 1.201 -2.119", "H -0.218 2.382 -1.402", "H 0.714 0.108 -1.972", "H -1.431 -1.007 -2.348", "H -2.951 -1.390 -2.407", "H 0.599 -2.126 -2.312", "H -0.199 -1.570 -0.680", "H -1.450 3.292 -1.656", "H -2.152 0.058 -0.681"], "intermediate 4": ["N 1.614 -2.074 0.853", "B 0.258 -2.217 1.201", "N -0.251 -3.194 2.075", "N -0.732 -1.228 0.580", "B -0.881 0.164 1.336", "N 0.421 0.906 1.377", "N -1.968 1.019 0.565", "F -1.448 -0.127 2.614", "O 1.812 1.120 -0.944", "O -1.522 1.451 -2.220", "O 0.225 -0.716 -2.138", "O 0.574 3.295 -2.057", "H 1.952 -1.373 0.203", "H 2.339 -2.679 1.223", "H 0.339 -3.880 2.534", "H -1.233 -3.264 2.321", "H -0.452 -1.061 -0.407", "H 1.100 0.445 1.985", "H 1.310 1.048 -0.061", "H -2.891 0.571 0.605", "H -2.076 1.939 1.008", "H -1.660 -1.665 0.535", "H 2.754 1.063 -0.727", "H 1.149 2.580 -1.688", "H 0.966 -0.143 -1.820", "H -0.851 2.171 -2.242", "H -0.996 0.637 -2.376", "H 0.617 -1.372 -2.733", "H 0.305 1.852 1.747", "H 0.981 3.540 -2.901", "H -1.755 1.190 -0.446"], "saddle 5": ["N 0.233 0.984 -2.636", "B -0.300 0.681 -1.337", "N -0.694 1.742 -0.443", "N -0.365 -0.690 -0.885", "B 1.580 -1.763 0.171", "N 2.003 -0.453 0.820", "N 0.976 -2.763 0.924", "F 2.165 -2.033 -1.021", "O 2.846 1.204 -1.360", "O -2.576 -0.631 1.925", "O -0.129 0.492 2.399", "O -3.442 1.183 0.040", "H 0.118 1.914 -3.030", "H 0.266 0.267 -3.356", "H -0.575 1.586 0.558", "H -0.455 2.698 -0.694", "H -0.996 -0.894 -0.114", "H 2.289 0.250 0.102", "H 2.815 -0.603 1.433", "H 0.751 -3.672 0.530", "H 0.575 -2.596 1.842", "H -0.424 -1.417 -1.594", "H 2.984 2.145 -1.173", "H 2.022 1.173 -1.905", "H -2.535 1.459 -0.253", "H -0.996 0.030 2.269", "H -2.568 -1.522 1.545", "H 0.007 0.528 3.357", "H 1.237 -0.059 1.418", "H -2.954 -0.049 1.219", "H -3.859 0.808 -0.750"], "the products' complex": ["N 0.019 2.825 -0.282", "B -0.816 2.061 -1.184", "N -2.205 1.868 -0.889", "N -0.213 1.326 -2.272", "B -0.711 -1.721 -0.193", "N -0.032 -2.792 0.755", "N -1.413 -0.645 0.733", "F -1.753 -2.376 -0.904", "O 2.067 -1.291 2.061", "O 2.983 -1.467 -0.569", "O 0.301 -1.170 -1.018", "O 0.598 1.091 1.913", "H 0.926 3.140 -0.621", "H -0.427 3.550 0.278", "H -2.836 1.493 -1.593", "H -2.683 2.463 -0.219", "H 0.418 1.612 2.710", "H -0.701 -3.259 1.376", "H 0.710 -2.350 1.342", "H -0.733 -0.139 1.334", "H -1.872 0.093 0.163", "H 0.420 -3.524 0.194", "H 1.610 -0.422 2.044", "H 2.559 -1.317 1.210", "H -2.133 -1.054 1.338", "H 2.034 -1.327 -0.811", "H 3.452 -0.696 -0.922", "H 0.079 -0.319 -1.475", "H 0.703 1.612 -2.609", "H -0.807 1.022 -3.040", "H 0.454 1.712 1.149"]}, "run_times": ["search by a learned potential (OrbMol-v2) plus a model of solvation (31 atoms): 1,087 s on 32 vCPUs (AMD EPYC).", "convergence of saddles, with the descents to their ends, by B3LYP-D4 in C-PCM water, in PySCF, 7 runs (31 atoms): 295 to 1,441 s each on 8 vCPUs (AMD EPYC, Intel Xeon).", "relaxation of the lowest candidates by B3LYP-D4 in C-PCM water, in PySCF, 7 runs (31 atoms): 91 to 539 s each on 8 vCPUs (AMD EPYC, Intel Xeon).", "vibrations by B3LYP-D4 in C-PCM water, in PySCF, 11 runs (31 atoms): 905 to 2,179 s each on 16 vCPUs (AMD EPYC, Intel Xeon).", "search by a learned potential (OrbMol-v2) plus a model of solvation, 2 runs (15 to 16 atoms): 234 to 392 s each on 16 vCPUs (AMD EPYC).", "relaxation of the lowest candidates by B3LYP-D4 in C-PCM water, in PySCF, 5 runs (2 to 16 atoms): 12 to 165 s each on 4 vCPUs (AMD EPYC, Intel Xeon).", "vibrations by B3LYP-D4 in C-PCM water, in PySCF, 5 runs (2 to 16 atoms): 7 to 451 s each on 4 vCPUs (AMD EPYC, Intel Xeon).", "search by a learned potential (OrbMol-v2) plus a model of solvation, 3 runs (2 to 10 atoms): 11 to 273 s each on 4 vCPUs (AMD EPYC).", "def2-TZVPD single points in PySCF, in four functionals in SMD water, and in ωB97M-V also in C-PCM and a vacuum, 16 runs (2 to 31 atoms): 11 to 1,503 s each on 4 vCPUs (AMD EPYC, Intel Xeon)."]}